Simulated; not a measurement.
{"about": "The threshold displacement energy is the least kinetic energy that one atom of a crystal has to be given for a defect to be left behind. It decides which ions and electrons damage the crystal in plasma etching, ion implantation and electron microscopy, and it depends strongly on the direction of the kick.", "case": "As, bonded to 4 Ga, in GaAs (zinc blende structure), kicked in one direction (random direction 2, along [−0.08 −1 −0.75], 33° from pointing at a bonded neighbour)", "series": ["Displacing As, bonded to 4 Ga, in GaAs (zinc blende structure), as the kick's direction (indexed in cubic axes) changes", "Displacing an atom X, bonded to 4 A, in crystals AX of the zinc blende structure, with the kick's direction fixed (random direction 2, along [−0.08 −1 −0.75], 33° from pointing at a bonded neighbour), as the crystal changes"], "method": "Born–Oppenheimer molecular dynamics in r²SCAN, in VASP (plane waves to 300 eV, the PAW files Ga, As, one mean-value k-point, no spin, and Gaussian smearing of 0.1 eV), in a cell of 144 atoms at the lattice constants of r²SCAN. One atom of the relaxed crystal is given the kick, and our own velocity Verlet integrator moves the atoms on VASP's forces. Friction on the half of the atoms that lie farthest from the kick stands in for the rest of the crystal. A trajectory ends once every atom is back on a site of its own element, though not necessarily its first one, or once the damage has stopped changing. What is left is then relaxed, and counts as damage if an atom is still out of place and the cell lies over 0.5 eV above the perfect one. The kick is raised in strides of 20%, or more while no atom gets far, and the first stride that leaves damage is halved. Where an atom first went over 1.8 bonds and came back, at under two thirds of the threshold, the kicks 9.5% on either side are tried too. In this direction the damage was watched three times as long as in others, since that of one kick had healed, or seemed to change, after the usual time.", "limits": "The nuclei are classical and start at rest, with no thermal or zero-point motion, which would blur the threshold. The electrons stay in their lowest state without spin, so excited states and doping play no part. The cell as a whole is neutral, though a vacancy and an interstitial in it can take opposite charges. Damage counts as lasting if it's still there at the end, however small the barrier to its healing, so much of it may not survive at room temperature. A stronger kick doesn't always leave more damage, and a narrow window of damage can be missed between the kicks that were tried, or below them.", "tests_of_the_method": "The cell's size, the friction and the rules for ending a trajectory were tested without DFT, on 180 thresholds in eight classical models of Si, diamond, SiC, GaN, CdTe, quartz and MgO, against longer runs in cells of about 4,000 atoms with no friction, and with the damage relaxed in both. Of the thresholds for any damage, 60% were the same and 86% within 20%, but 8% differed by over a factor of 1.5, and those for a vacancy and an interstitial did about as well. In the same models a search in steps of 9.5% found a lower window of damage in a tenth of the cases, a median 30% lower. The PAW files' errors at short range are from two free atoms' energy in r²SCAN, in VASP at 400 eV, less that with all electrons, in PySCF. Of 24 relaxed vacancy–interstitial pairs that were drawn at random (in Al2O3, AlN, GaAs, Ge, MgO, Si3N4, SiC, SiGe, SiO2), and run for 0.5 ps at about 250 K, 24 lasted. ", "lab_check": "In tetrahedral semiconductors this method passed its check against measurements. It sets r²SCAN's least threshold for a vacancy and an interstitial, over 10 to 16 directions, against one study's least threshold for each atom, as measured by irradiation with electrons: Si in Si, 10.4 against 12.9 eV (−19%, Loferski and Rappaport, Phys. Rev. 111, 432 (1958)); Ge in Ge, 9.52 against 14.5 eV (−34%, Loferski and Rappaport, Phys. Rev. 111, 432 (1958)); C in diamond, 31.1 against 35 eV (−11%, Phys. Rev. B 14, 3690 (1976)); C in SiC (3C), 18 against 21 eV (−14%, Limoge, C. R. Physique 9, 370 (2008)); As in GaAs, 10.4 against 10 eV (+4%, Barry et al., IEEE Trans. Nucl. Sci. 37, 1726 (1990)); P in InP, 10.4 against 8 eV (+30%, Massarani and Bourgoin, Phys. Rev. B 34, 2470 (1986)); Ga in GaN, 23.7 against 19 eV (+25%, IEEE Trans. Nucl. Sci. (2002)). The median error is 19%, against a pass mark of 25%. Of the 13 pairs whose measured values differ by a factor of 1.5 or more, 11 are in the right order, against a mark of 80%, and the error in their log ratios is 32% of those ratios' size, against a mark of 50%. Our rule for an empty site was changed after InP's first results had been seen. That is 7 of the 14 atoms that were planned, and the rest were left out for their cost and their little use in chips. Indium in InP wasn't among them, as its two measurements disagree (3 to 4 eV, and 6.7), but our 10.4 eV is at least 55% over both, and with 6.7 the pairs' order would just miss its mark. Our damage may be among any element and has to last only a picosecond or less, whereas a measurement is put down to one element, and sees only defects that last far longer.", "crystal_in_r²SCAN": {"name": "GaAs (zinc blende structure)", "axes_in_which_directions_are_indexed_Å": {"a": [5.67, 0.0, 0.0], "b": [0.0, 5.67, 0.0], "c": [0.0, 0.0, 5.67]}, "volume_per_atom_Å³": 22.78, "masses_Da": {"Ga": 69.72, "As": 74.92}, "shortest_distance_between_the_supercell's_images_Å": 16.5, "the_struck_atom's_bonds_Å": {"Ga": [2.46, 2.46, 2.46, 2.46]}, "the_struck_atom's_Bader_charge": -0.66, "mean_Bader_charges": {"Ga": 0.66, "As": -0.66}}, "direction": {"name": "random direction 2, along [−0.08 −1 −0.75], 33° from pointing at a bonded neighbour", "unit_vector": [-0.061, -0.8, -0.597], "atoms_near_its_line": [{"element": "Ga", "ahead_Å": 0.2, "aside_Å": 2.45}, {"element": "Ga", "ahead_Å": 2.07, "aside_Å": 1.33}, {"element": "As", "ahead_Å": 3.96, "aside_Å": 0.62}, {"element": "Ga", "ahead_Å": 4.16, "aside_Å": 2.19}]}, "threshold_displacement_energy_in_r²SCAN": {"for_any_lasting_damage": {"eV": 26.0, "between_eV": [24.8, 27.1]}, "for_a_vacancy_and_an_interstitial": {"eV": 26.0, "between_eV": [24.8, 27.1]}, "about": "Each is the middle of the two kicks that it lies between. The second needs an empty site: one that is left over when as many sites as possible are each given an atom of their own, within 0.8 of their shortest bond, or 0.65 for an atom of another element that has a nearer site. The second is usually sought up to three times the first, or 153 eV. The first also counts switched bonds and swapped atoms, if they cost over 0.5 eV. Either counts damage among any of the crystal's elements, and not only the struck one."}, "kicks_tried_in_r²SCAN": [{"kick_eV": 6.91, "outcome": "no damage: the crystal healed", "farthest_move_of_the_struck_atom_Å": 1.56, "most_kinetic_energy_of_another_atom_eV": 2.1, "fs": 248, "steps": 47, "drift_in_energy_as_percent_of_the_kick": 0.2}, {"kick_eV": 9.95, "outcome": "no damage: the crystal healed", "farthest_move_of_the_struck_atom_Å": 2.11, "most_kinetic_energy_of_another_atom_eV": 2.9, "fs": 459, "steps": 86, "drift_in_energy_as_percent_of_the_kick": 0.9}, {"kick_eV": 11.9, "outcome": "no damage: the crystal healed", "farthest_move_of_the_struck_atom_Å": 2.46, "most_kinetic_energy_of_another_atom_eV": 3.4, "fs": 356, "steps": 72, "drift_in_energy_as_percent_of_the_kick": 0.3}, {"kick_eV": 14.3, "outcome": "no damage: the crystal healed", "farthest_move_of_the_struck_atom_Å": 2.91, "most_kinetic_energy_of_another_atom_eV": 3.9, "fs": 661, "steps": 126, "drift_in_energy_as_percent_of_the_kick": 0.1}, {"kick_eV": 17.2, "outcome": "no damage: the crystal healed", "farthest_move_of_the_struck_atom_Å": 3.53, "most_kinetic_energy_of_another_atom_eV": 4.5, "fs": 717, "steps": 125, "drift_in_energy_as_percent_of_the_kick": 0.5}, {"kick_eV": 20.6, "outcome": "no damage: the crystal healed, after 2 As atoms had changed places", "farthest_move_of_the_struck_atom_Å": 4.84, "most_kinetic_energy_of_another_atom_eV": 5.2, "fs": 962, "steps": 158, "drift_in_energy_as_percent_of_the_kick": 0.7}, {"kick_eV": 24.8, "outcome": "no damage: the crystal healed, after 2 As atoms had changed places", "farthest_move_of_the_struck_atom_Å": 5.74, "most_kinetic_energy_of_another_atom_eV": 6.0, "fs": 2387, "steps": 353, "drift_in_energy_as_percent_of_the_kick": -0.1}, {"kick_eV": 27.1, "outcome": "damage (empty sites: 1 As; atoms between sites or sharing one: 1 As and 1 Ga)", "farthest_move_of_the_struck_atom_Å": 5.75, "most_kinetic_energy_of_another_atom_eV": 6.3, "stored_energy_eV": 8.83, "fs": 1931, "steps": 292, "drift_in_energy_as_percent_of_the_kick": -1.3}, {"kick_eV": 29.7, "outcome": "damage with no empty site (atoms between sites or sharing one: 1 As and 1 Ga)", "farthest_move_of_the_struck_atom_Å": 6.08, "most_kinetic_energy_of_another_atom_eV": 6.7, "stored_energy_eV": 4.04, "fs": 1824, "steps": 281, "drift_in_energy_as_percent_of_the_kick": -1.1}], "course_of_the_weakest_damaging_kick_in_r²SCAN": {"kick_eV": 27.1, "columns": ["fs", "the struck atom's distance from its site, Å", "its kinetic energy, eV", "the cell's potential energy, eV"], "rows": [[5.37, 0.45, 25.83, 1.26], [8.15, 0.67, 24.01, 3.01], [12.57, 1.0, 19.73, 6.71], [19.25, 1.43, 15.43, 7.58], [26.46, 1.85, 14.56, 6.03], [40.39, 2.56, 9.3, 10.99], [62.12, 3.27, 3.25, 13.43], [92.97, 3.79, 1.53, 17.21], [138.51, 4.51, 0.97, 20.55], [200.23, 5.4, 1.65, 20.3], [302.47, 5.64, 1.21, 18.75], [455.24, 5.58, 0.33, 17.85], [678.94, 4.26, 0.51, 15.58], [1015.65, 5.04, 0.12, 13.15], [1518.15, 4.88, 0.08, 11.4]], "highest_potential_energy": {"eV": 21.35, "as_percent_of_the_kick": 79, "fs": 159.3, "the_struck_atom's_distance_from_its_site_Å": 4.83}, "most_kinetic_energy_of_another_atom": {"element": "Ga", "eV": 6.32, "fs": 28.3}, "closest_approaches_Å": {"As–As": 1.92, "As–Ga": 1.73, "Ga–Ga": 2.32}, "error_of_the_PAW_files_for_two_free_atoms_that_close_as_percent_of_the_kick": {"As–As": 0.0, "As–Ga": 0.4}}, "what_it_leaves_in_r²SCAN": {"kick_eV": 27.1, "the_struck_atom_ends": "between sites, 4.7 Å from its start", "empty_sites": [{"element": "As", "from_the_struck_atom's_site_Å": 0.0}], "atoms_out_of_place": 2, "those_atoms": [{"atom": "the struck As (number 1)", "moved_Å": 4.75, "nearest_site": "Ga", "from_that_site_Å": 1.4, "from_the_nearest_empty_site_or_its_periodic_image_Å": 4.75, "neighbours_Å": [["As", 2.44], ["As", 2.44], ["As", 2.45]]}, {"atom": "another Ga (number 94)", "moved_Å": 2.49, "nearest_site": "Ga", "from_that_site_Å": 2.41, "from_the_nearest_empty_site_or_its_periodic_image_Å": 8.54, "neighbours_Å": [["Ga", 2.63], ["Ga", 2.63], ["Ga", 2.63], ["Ga", 2.64], ["As", 2.85], ["As", 2.86], ["As", 2.89], ["As", 2.91]]}], "atoms_that_took_a_like_atom's_site": 2, "stored_energy_eV": 8.83, "stored_as_percent_of_the_kick": 33}, "energies_by_method": {"about": "Single points in VASP, without spin, on the r²SCAN structures from the kick of 27.1 eV, each less the perfect cell's energy in the same method. They show how far the methods agree on the energies behind the threshold, and aren't thresholds themselves.", "potential_energy_of_its_highest_frame": {"r²SCAN": {"eV": 21.35}, "PBEsol": {"eV": 18.36, "percent_over_r²SCAN": -14.0}, "RPBE": {"eV": 19.21, "percent_over_r²SCAN": -10.0}, "HSE06": {"eV": 21.82, "percent_over_r²SCAN": 2.2}, "with_other_settings": {"r²SCAN on four k-points": {"eV": 21.21, "percent_over_r²SCAN": -0.7}}, "the_methods_agree_on_its_sign": true}, "energy_stored_in_the_relaxed_damage": {"r²SCAN": {"eV": 8.83}, "PBEsol": {"eV": 7.17, "percent_over_r²SCAN": -18.9}, "RPBE": {"eV": 7.17, "percent_over_r²SCAN": -18.8}, "HSE06": {"eV": 8.99, "percent_over_r²SCAN": 1.8}, "with_other_settings": {"r²SCAN on four k-points": {"eV": 8.79, "percent_over_r²SCAN": -0.5}}, "the_methods_agree_on_its_sign": true}, "spin": "In r²SCAN, a start from parallel moments on the atoms around the damage finds no lower state with spin."}, "projectiles_from_r²SCAN's_threshold_for_any_damage": {"about": "The least energy with which each could hand a free atom of this element 26.0 eV, in one head-on collision. These aren't a real ion's thresholds: it loses energy on its way in and pushes on several atoms at once, but in a compound can hand on more by way of another element's atom.", "ions_eV": {"H": 496.0, "He": 135.0, "B": 59.0, "F": 40.3, "Ar": 28.7, "As": 26.0, "Xe": 28.1}, "electron_keV": 570.0}, "structures": {"about": "Lengths are in Å, positions are Cartesian, and atoms are counted from 0.", "primitive_cell": {"symbols": ["Ga", "As"], "cell": [[0.0, 2.8349, 2.8349], [2.8349, 0.0, 2.8349], [2.8349, 2.8349, 0.0]], "positions": [[0.0, 0.0, 0.0], [1.4174, 1.4174, 1.4174]]}, "struck_atom_of_the_primitive_cell": 1, "supercell_in_primitive_vectors": [[-5, 2, 2], [-2, 5, -1], [2, 1, -5]], "struck_atom_of_the_supercell": {"number": 1, "starts_at": [15.592, -9.922, -1.417]}, "supercell_after_the_kick_of_27.1_eV": {"symbols": ["Ga", "As", "Ga", "As", "Ga", "As", "Ga", "As", "Ga", "As", "Ga", "As", "Ga", "As", "Ga", "As", "Ga", "As", "Ga", "As", "Ga", "As", "Ga", "As", "Ga", "As", "Ga", "As", "Ga", "As", "Ga", "As", "Ga", "As", "Ga", "As", "Ga", "As", "Ga", "As", "Ga", "As", "Ga", "As", "Ga", "As", "Ga", "As", "Ga", "As", "Ga", "As", "Ga", "As", "Ga", "As", "Ga", "As", "Ga", "As", "Ga", "As", "Ga", "As", "Ga", "As", "Ga", "As", "Ga", "As", "Ga", "As", "Ga", "As", "Ga", "As", "Ga", "As", "Ga", "As", "Ga", "As", "Ga", "As", "Ga", "As", "Ga", "As", "Ga", "As", "Ga", "As", "Ga", "As", "Ga", "As", "Ga", "As", "Ga", "As", "Ga", "As", "Ga", "As", "Ga", "As", "Ga", "As", "Ga", "As", "Ga", "As", "Ga", "As", "Ga", "As", "Ga", "As", "Ga", "As", "Ga", "As", "Ga", "As", "Ga", "As", "Ga", "As", "Ga", "As", "Ga", "As", "Ga", "As", "Ga", "As", "Ga", "As", "Ga", "As", "Ga", "As", "Ga", "As"], "cell": [[11.3395, -8.5046, -8.5046], [11.3395, -8.5046, 8.5046], [-11.3395, -8.5046, 8.5046]], "positions": [[14.26, -14.16, -5.54], [17.89, -13.43, -3.64], [14.16, -14.36, 0.02], [15.53, -12.85, 1.41], [14.16, -17.05, 2.85], [15.59, -15.61, 4.24], [17.01, -14.2, 2.81], [18.4, -12.79, 4.24], [14.16, -19.89, 5.65], [15.67, -18.51, 7.01], [8.53, -8.51, -5.67], [9.96, -7.11, -4.24], [8.53, -11.34, -2.82], [9.96, -9.93, -1.42], [11.42, -8.53, -2.83], [12.81, -7.05, -1.46], [8.53, -14.18, 0.01], [9.95, -12.74, 1.41], [11.42, -11.32, 0.01], [12.99, -9.84, 1.19], [8.38, -17.01, 2.96], [9.89, -15.58, 4.27], [11.32, -14.18, 2.84], [12.76, -12.73, 4.21], [14.18, -11.33, 2.75], [15.59, -9.93, 4.21], [8.49, -19.76, 5.7], [9.93, -18.38, 7.11], [11.33, -17.0, 5.66], [12.77, -15.56, 7.04], [14.2, -14.14, 5.62], [15.6, -12.74, 7.08], [8.49, -22.77, 8.51], [9.88, -21.27, 9.89], [5.7, -8.49, -2.86], [7.1, -7.09, -1.42], [2.84, -14.19, 0.02], [4.25, -12.76, 1.43], [5.7, -11.38, 0.01], [7.1, -9.93, 1.41], [8.53, -8.52, -0.02], [10.0, -7.11, 1.35], [2.82, -17.02, 2.93], [4.24, -15.55, 4.28], [5.67, -14.17, 2.85], [7.08, -12.73, 4.24], [8.53, -11.34, 2.83], [9.99, -9.89, 4.17], [11.49, -8.52, 2.7], [12.77, -7.09, 4.23], [5.24, -16.93, 6.09], [7.05, -15.55, 7.11], [8.45, -14.17, 5.66], [9.85, -12.66, 7.02], [11.36, -11.31, 5.62], [12.77, -9.92, 7.08], [5.19, -19.97, 8.13], [6.85, -18.53, 9.69], [8.4, -17.04, 8.49], [9.85, -15.61, 9.92], [-0.03, -11.37, -0.03], [1.4, -9.96, 1.41], [2.93, -8.6, -0.12], [4.29, -7.1, 1.41], [5.7, -5.64, -0.01], [7.08, -4.23, 1.45], [-0.02, -14.17, 2.83], [1.37, -12.71, 4.23], [2.85, -11.33, 2.86], [4.22, -9.91, 4.31], [5.63, -8.57, 2.84], [7.18, -7.19, 4.17], [2.81, -14.11, 5.62], [4.25, -12.73, 7.09], [5.69, -11.32, 5.69], [7.1, -9.89, 7.12], [8.57, -8.55, 5.69], [9.96, -7.1, 7.08], [3.26, -16.93, 8.07], [4.28, -15.56, 9.88], [5.71, -14.1, 8.55], [7.12, -12.7, 9.96], [8.53, -11.27, 8.56], [10.02, -9.93, 10.0], [5.66, -17.03, 11.26], [7.07, -15.61, 12.72], [-0.1, -5.54, -0.09], [1.45, -4.21, 1.46], [2.86, -2.8, 0.0], [4.23, -1.36, 1.42], [-3.01, -11.38, 2.7], [-1.6, -10.02, 4.26], [-0.14, -8.63, 2.96], [1.41, -7.15, 4.33], [1.37, -7.12, 1.42], [4.29, -4.17, 4.34], [-2.82, -14.19, 5.66], [-1.43, -12.77, 7.1], [-0.06, -11.34, 5.67], [1.35, -9.93, 7.11], [2.88, -8.47, 5.83], [4.35, -6.95, 6.98], [3.26, -2.91, 6.24], [7.09, -4.24, 7.13], [0.05, -14.17, 8.47], [1.41, -12.75, 9.92], [2.82, -11.33, 8.5], [4.25, -9.92, 9.91], [5.57, -8.44, 8.44], [7.07, -7.15, 9.92], [2.84, -14.18, 11.31], [4.26, -12.77, 12.73], [5.66, -11.31, 11.35], [7.11, -9.92, 12.76], [2.85, -17.01, 14.15], [4.25, -15.58, 15.58], [0.03, 0.0, 0.03], [1.43, 1.41, 1.46], [-2.84, -5.64, 2.86], [-1.39, -4.25, 4.28], [0.12, -2.8, 2.99], [1.66, -1.52, 4.5], [-5.67, -11.33, 5.65], [-4.28, -9.92, 7.1], [-2.88, -8.49, 5.69], [-1.42, -7.11, 7.1], [0.01, -5.66, 5.7], [1.45, -4.32, 7.16], [-2.85, -11.34, 8.52], [-1.51, -9.93, 10.01], [-0.07, -8.55, 8.56], [1.36, -7.15, 9.97], [-2.74, -14.21, 11.26], [-1.44, -12.74, 12.77], [-0.02, -11.34, 11.35], [1.41, -9.94, 12.78], [0.01, -14.17, 14.15], [1.42, -12.78, 15.6], [-5.67, -5.68, 5.65], [-4.23, -4.28, 7.08], [-5.68, -8.48, 8.51], [-4.25, -7.08, 9.94], [-5.68, -11.23, 11.36], [-4.46, -9.82, 12.99]]}}, "run_times": ["r²SCAN relaxation of the crystal's own cell in VASP (2 atoms): 49 s on 16 vCPUs (AMD EPYC).", "r²SCAN relaxation in VASP (144 atoms): 254 s on 32 vCPUs (Intel Xeon).", "a leg of a r²SCAN trajectory in VASP, 20 runs (144 atoms): 518 to 3,662 s each on 32 vCPUs (AMD EPYC, Intel Xeon).", "r²SCAN relaxation after a trajectory, in VASP, 2 runs (144 atoms): 292 to 492 s each on 32 vCPUs (AMD EPYC).", "single points in VASP (r²SCAN, PBEsol, RPBE), 3 runs (144 atoms): 161 to 275 s each on 32 vCPUs (AMD EPYC, Intel Xeon).", "single point in VASP (r²SCAN), 4 runs (144 atoms): 172 to 268 s each on 32 vCPUs (AMD EPYC, Intel Xeon).", "single points in VASP (r²SCAN, HSE06), 3 runs (144 atoms): 1,029 to 1,364 s each on 32 vCPUs (AMD EPYC, Intel Xeon).", "r²SCAN single point in VASP, with Bader's charges by critic2 (144 atoms): 173 s on 32 vCPUs (AMD EPYC)."]}